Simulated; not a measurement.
{"formula": "RbNaHfS3", "space_group": "C2/c", "property": "effective masses", "method": {"name": "r²SCAN+rVV10 without spin–orbit coupling or phonons, as the bare bands' conductivity masses, averaged over each edge's carriers at 300 K", "program": "The DFT code and BoltzTraP2 26.3.1", "known_error": "In our tests against HSE06 with spin–orbit coupling, r²SCAN's mean masses were 8% off for the electrons of 12 semiconductors and 13% off for the holes of nine, which were mostly too light."}, "notes": ["A carrier's mass is the harmonic mean over directions.", "The distance to the next band is the least at one k-point, among the states within 0.1 eV of the edge.", "Coordinates of k are in the reciprocal axes of the conventional cell.", "The remaining notes are on the crystal's structure and ground state.", "The gap in r²SCAN+rVV10 is typically 20 to 30% too narrow, by our tests."], "structure": {"cell": {"a": 7.015, "b": 13.647, "c": 6.776, "beta": 101.16}, "sites": [["Rb", "4e", 0, 0.2434, 0.25], ["Na", "4e", 0, 0.9232, 0.25], ["Hf", "4e", 0, 0.5536, 0.25], ["S", "4e", 0, 0.7253, 0.25], ["S", "8f", 0.2317, 0.461, 0.5016]], "relaxed_in": "r²SCAN+rVV10", "starting_structure": "a calculated one, made by putting other elements into a structure from the Materials Project or the Crystallography Open Database and relaxing it with the learned potential PET-OMat"}, "values": {"electron_mass_mₑ": 1.4, "electron_masses_by_direction_mₑ": {"at 4° from [10−1]": 0.73, "at 2° from [101]": 2.2, "along b": 2.8}, "electron_density_of_states_mass_mₑ": 2.3, "effective_density_of_conduction_states_at_300_K_per_cm3": 8.6e+19, "conduction_bottom_at": "near k = (0.15, 1, 0.21)", "distance_to_the_next_conduction_band_eV": 0.74, "hole_mass_mₑ": 1.1, "hole_masses_by_direction_mₑ": {"at 6° from [10−1]": 0.65, "at 4° from [101]": 1.1, "along b": 3.6}, "hole_density_of_states_mass_mₑ": 1.1, "effective_density_of_valence_states_at_300_K_per_cm3": 3e+19, "valence_top_at": "Γ", "distance_to_the_next_valence_band_eV": 0.06}, "ground_state": {"method": "r²SCAN+rVV10", "program": "dft", "energy_above_hull_meV_per_atom": 36, "magnetic_order": "none"}, "run_times": {"this_property": ["r²SCAN+rVV10 single point with band energies, 5 runs (12 atoms, 32 k-points): from 6 s (bands at 63 k-points) to 14 s (bands at 320 k-points) on 16 vCPUs, summing to 55 s.", "r²SCAN+rVV10 single point with band energies (12 atoms, 32 k-points, bands at 1 k-point): 8 s on 4 vCPUs (Intel Xeon).", "BoltzTraP2, band interpolation and Boltzmann transport (12 atoms, 5 bands, 568 irreducible k-points): 5 s on 4 vCPUs (AMD EPYC).", "Together these used 16 vCPU-minutes."]}}